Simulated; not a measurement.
{"formula": "Nb2Te", "space_group": "C2/m", "property": "orbital make-up of the electronic states", "method": {"name": "r²SCAN, with Löwdin's projections of the states", "program": "our DFT code", "known_error": "In our tests on 61 crystals, our DFT code and VASP agreed within 0.05 eV on a centre and 1 point on a share nine times in ten, but another choice of orbitals often changes a share by 10 to 60% of itself, and typically moves a centre by 0.1 eV, or by 0.3 for an early metal's d and 0.7 for a metal's p."}, "notes": ["Our DFT code projects the states on free atoms' orbitals, made orthogonal by Löwdin's method, and our own script averages over energy, so counts and shares are approximate.", "A shell's centre is the mean energy of the middle 80% of its filled states, over all its element's atoms, and its marks are the means around their 10% and 90% points. Its count includes its share of the bonds, so a formally empty shell has one too.", "Energies are from the Fermi level, and states are counted down to −17 eV. A shell may have gaps between its marks, so its centre is a mean and needn't be a level. Weight in a distant band can pull a mark far out, and the centre too.", "Densities of states are of both spins, and are converged to about 5%, except beside narrow peaks and in dips. Those at the Fermi level are averaged over about 0.1 eV, so beside a steep edge they take in its tail.", "The rest of the states lies in shells that aren't named, such as most elements' outer s, or in no orbital, as between the atoms. Most metals' empty p shells aren't projected on, so their neighbours' counts and shares take in part of that weight.", "These states are calculated without spin–orbit coupling, which would split Te 5p."], "caution": "The crystal's structure or ground state is in some doubt; see the notes after the results.", "structure": {"cell": {"a": 14.726, "b": 3.559, "c": 9.594, "beta": 91.93}, "sites": [["Nb", "4i", 0.0863, 0, 0.4179], ["Nb", "4i", 0.2165, 0, 0.1355], ["Nb", "4i", 0.2576, 0, 0.6206], ["Nb", "4i", 0.4097, 0, 0.3603], ["Te", "4i", 0.1373, 0, 0.8635], ["Te", "4i", 0.4271, 0, 0.8097]], "relaxed_in": "r²SCAN", "starting_structure": "a calculated one from the Alexandria database"}, "values": {"filled_shells": {"Nb 4d": {"electrons_per_atom": 4.3, "centre_eV": -2.18, "lower_mark_eV": -5.0, "upper_mark_eV": -0.6}, "Te 5s": {"electrons_per_atom": 1.7, "centre_eV": -12.71, "lower_mark_eV": -13.5, "upper_mark_eV": -8.2}, "Te 5p": {"electrons_per_atom": 4.1, "centre_eV": -4.55, "lower_mark_eV": -6.4, "upper_mark_eV": -2.0}}, "states_at_the_fermi_level_per_eV_per_atom": 0.51, "mean_states_per_eV_per_atom_in_ranges_from_the_fermi_level": {"−1.5 to 0 eV": 0.74, "−0.3 to 0 eV": 0.57, "0 to 0.3 eV": 0.61, "0 to 1.5 eV": 0.71}, "shares_at_the_fermi_level_percent": {"Nb 4d": 85, "Te 5p": 9, "Te 5s": 1, "the rest": 5}, "states_at_the_fermi_level_per_eV_per_atom_of_its_element": {"Nb 4d": 0.65, "Te 5s": 0.015, "Te 5p": 0.14}}, "ground_state": {"method": "r²SCAN", "program": "our DFT code", "energy_above_hull_meV_per_atom": 19, "magnetic_order": "none"}, "notes_on_the_results": {"notes": ["Within 1.5 eV of the Fermi level the density of states, per eV and atom and averaged over about 0.1 eV, is highest (1.15) at the lower end of that range. Within 1.5 eV of the Fermi level it is lowest (0.46) at −0.05 eV.", "The remaining notes are on the crystal's structure and ground state.", "Another structure of this formula, one built by analogy with a form of Ta₂Se, in space group P4/nmm, lies 13 meV per atom below the crystal."]}, "run_times": {"this_property": ["Our DFT code, r²SCAN single point with density of states (12 atoms, 400 k-points, 2,527-point k-mesh for the density of states): 90 s on 16 vCPUs (AMD EPYC)."]}}